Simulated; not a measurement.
{"subject": "Segregation of Al to the coherent interface of Ir(111) with Ru(0001)", "series": ["Guests at the coherent interface of Ir(111) with Ru(0001), in which the guest changes", "Al at the interfaces of Ir (fcc), in which the other material or the faces that meet changes"], "method": "Plane-wave PAW r²SCAN, at a cutoff of 570 eV, with no spin–orbit coupling, zero-point energy or entropy. The periodic cell has 120 sites and one guest for every 0.77 nm² of the interface, 9.4 Å from its images. Its size is fixed, and its second interface, whose atoms are held, is 13.3 Å away across the Ir. The learned potential PET-MAD proposed forms at the interface from 16 starts. r²SCAN relaxed 2 of those forms, mostly the likeliest to be lowest. The perfect crystal, in a cell of 108 sites, was searched likewise. The starts had the guest both on sites and in holes, and an atom that it replaces goes to the perfect crystal. A guest beside a vacancy wasn't tried, and a large one may lie lower there. Nor was it tried on the sites of the Ru or inside that, where it may lie lower. Relaxations ran to 0.015 eV/Å, looser than the program's default, on 6 k-points with a Gaussian smearing of 0.25 eV. Each energy is a single point on 36 k-points, at a smearing of 0.15 eV, with a search for lower electronic states, extrapolated to no smearing. In those the program solves a few k-points and interpolates to the rest, which isn't its default, and the search's trials take a coarser mesh. The other cells' meshes are about as dense. The other methods are such single points on r²SCAN's lowest structures, scaled to their own volume of Ir: PBEsol (360 eV, lengths × 0.9959) and RPBE (360 eV, lengths × 1.011). Neighbours are an element's atoms up to 1.25 times as far as its nearest. A segregation energy is a form's energy less that of the guest's lowest form in the perfect crystal, so a negative one means that the interface binds it. Whether the guest would dissolve or precipitate isn't tested.", "known_errors": "In our tests on 6 cases at interfaces, twice the area moved the lowest segregation energy by 0.04 eV on average (8% of the mean size, and at most 0.11 eV), and the change in the work of separation by 0.07 eV on average (8% of the mean size, and at most 0.18 eV). Harder searches on other potentials found a form over 0.05 eV lower, in the bulk or at the interface, in none of 20 random cases, and on the faces in 4 of 20. None of those tests had a compound wire or SiO2. ", "lab_check": "Too few measurements could be compared to pass or fail our segregation energies at interfaces. Against the only one, a loosely measured enthalpy at Al's interface with Al₂O₃, r²SCAN bound the guest too weakly, by 57% of the measured size.", "clean_interface": {"method": "r²SCAN", "surface_cells_of_wire_and_partner": [1, 1], "angle_between_their_shortest_lattice_vectors_deg": 0.0, "wire_strain_percent": 0, "partner_principal_strains_percent": [0.5, 0.5], "wire_thickness_A": 13.3, "partner_thickness_A": 8.5, "wire_atoms_in_a_full_layer": 12, "wire_atoms_added_at_the_interface": 0, "wires_outer_layers": [{"atoms": 12, "spacing_from_the_partners_first_layer_A": 2.17}], "pairs_across_the_interface": {"Ir-Ru": {"shortest_A": 2.68, "within_3.44_A": {"pairs_per_nm2": 46.9, "mean_A": 2.68}}}, "work_of_separation_J_m2": 5.48, "work_of_parting_one_layer_within_the_wire_J_m2": 4.76, "found_by": "learned potentials' searches over translations and the number of the wire's atoms, with the lowest forms relaxed in r²SCAN. The orientation and termination were chosen, and the interface was kept sharp."}, "in_the_perfect_crystal": [{"form": "in place of Ir", "r²SCAN": {"site_without_the_guest": {"neighbours": "12 Ir at a mean 2.72 Å", "Voronoi_volume_A3": 14.2}, "guest_to_neighbours_A": {"Ir": [2.71, 2.71, 2.71, 2.71, 2.71, 2.71, 2.71, 2.71, 2.71, 2.71, 2.71, 2.71]}, "guest_Voronoi_volume_A3": 14.1, "largest_move_of_the_host_A": 0.01, "guest_Bader_charge_e": 2.32}}], "at_the_interface": [{"form": "in place of Ir, 3.3 Å from the plane", "such_places_per_nm2": 15.62, "r²SCAN": {"site_without_the_guest": {"neighbours": "12 Ir at a mean 2.72 Å", "Voronoi_volume_A3": 14.3}, "guest_to_neighbours_A": {"Ir": [2.7, 2.7, 2.7, 2.7, 2.7, 2.7, 2.72, 2.72, 2.72, 2.74, 2.74, 2.74]}, "guest_Voronoi_volume_A3": 14.2, "largest_move_of_the_host_A": 0.02, "guest_Bader_charge_e": 2.3, "segregation_energy_eV": 0.05}}, {"form": "in place of Ir, 1.1 Å from the plane", "such_places_per_nm2": 15.62, "r²SCAN": {"site_without_the_guest": {"neighbours": "3 Ru at a mean 2.68 Å and 9 Ir at a mean 2.73 Å", "Voronoi_volume_A3": 14.1}, "guest_to_neighbours_A": {"Ir": [2.69, 2.69, 2.69, 2.71, 2.71, 2.71, 2.71, 2.72, 2.72], "Ru": [2.73, 2.73, 2.73]}, "guest_Voronoi_volume_A3": 14.1, "largest_move_of_the_host_A": 0.02, "guest_Bader_charge_e": 2.25, "segregation_energy_eV": 0.47}}], "lowest_form": {"segregation_energy_eV": {"r²SCAN": 0.05, "PBEsol": 0.04, "RPBE": 0.04}, "agreement": "In r²SCAN, PBEsol and RPBE the value is within 0.05 eV of zero."}, "cohesion": {"method": "The cell is parted between its two materials by 13 Å of vacuum, with a dipole correction, and relaxed. The change in the work of separation is the guest's energy on the faces less that in its lowest form at the interface (Rice and Wang's measure), so a positive one strengthens it and a negative one embrittles it. This is ideal brittle parting, with no plasticity, and it matters only as far as the guest gathers there. r²SCAN relaxed 4 of the potential's forms on the faces. The two materials stay joined at the cell's second interface.", "lab_check": "This sort missed its lab check, of the sign of a guest's effect on adhesion. With the guest in the lowest form that counted on either face, r²SCAN (in some cases r²SCAN+rVV10) had the right sign in 12 of 13 cases where it lowers a measured adhesion, and in 6 of 11 where it raises one (3 of 11 before we found values on oxides' faces unsound, and stopped counting them). With the guest kept on the wire's face those were 9 of 13 and 9 of 11. Most of the measurements are loose, and a bare face can be far more reactive than a real one.", "doubts": ["Some of these results are doubtful; see the notes after them."], "with_the_guest_on_the_face_of_the_wire": {"form": "in place of Ir, 2.1 Å beneath the outermost plane of the face of Ir", "r²SCAN": {"site_without_the_guest": {"neighbours": "12 Ir at a mean 2.71 Å", "Voronoi_volume_A3": 14.0}, "guest_to_neighbours_A": {"Ir": [2.63, 2.63, 2.63, 2.7, 2.7, 2.7, 2.7, 2.7, 2.7, 2.73, 2.73, 2.73]}, "guest_Voronoi_volume_A3": 13.7, "largest_move_of_the_host_A": 0.03, "guest_Bader_charge_e": 2.35, "change_in_work_function_eV": -0.05, "segregation_energy_eV": -0.36}, "change_in_work_of_separation_eV_per_guest": {"r²SCAN": -0.41, "RPBE": -0.34}, "at_this_coverage": {"r²SCAN": {"J_m2": -0.09, "percent_of_the_clean_work": -1.6}}}, "with_the_guest_on_the_face_of_the_other_material": {"form": "added, 1.8 Å beyond the outermost plane of the face of Ru", "r²SCAN": {"guest_to_neighbours_A": {"Ru": [2.47, 2.47, 2.47]}, "largest_move_of_the_host_A": 0.1, "guest_Bader_charge_e": 1.13, "change_in_work_function_eV": -0.36, "segregation_energy_eV": 0.92}, "change_in_work_of_separation_eV_per_guest": {"r²SCAN": 0.87, "PBEsol": 0.7, "RPBE": 0.87}, "at_this_coverage": {"r²SCAN": {"J_m2": 0.18, "percent_of_the_clean_work": 3.3}}, "agreement": "The methods agree on the sign. In r²SCAN, PBEsol and RPBE it raises the work of this parting, which isn't the easiest. They span 0.17 eV, or 20% of the largest."}, "notes_on_the_results": {"doubts": ["The clean Ir parts more easily within itself, so this isn't where the joint would break, and its own atoms may also gain by staying on the other face."]}}, "structure": {"about": "The lowest form at the interface, relaxed in r²SCAN, in Å, from the guest outwards. The interface is normal to z.", "cell": [[8.156, 4.709, 0.0], [-8.156, 4.709, 0.0], [0.0, 0.0, 21.83]], "atoms": "Al 0.00 0.00 0.00; Ir 1.35 -2.34 -0.01; Ir -1.35 2.34 -0.01; Ir -1.35 -2.34 -0.01; Ir -2.70 0.00 -0.01; Ir 2.70 0.00 -0.01; Ir 1.35 2.34 -0.01; Ir 1.35 0.78 -2.22; Ir 0.00 -1.56 -2.22; Ir -1.35 0.78 -2.22; Ir 1.36 -0.79 2.24; Ir -1.36 -0.79 2.24; Ir 0.00 1.57 2.24; Ir 2.71 -1.57 -2.22; Ir 0.00 3.13 -2.22; Ir -2.71 -1.57 -2.22; Ir 0.00 -3.13 2.23; Ir -2.71 1.57 2.23; Ir 2.71 1.57 2.23; Ru 1.36 0.78 4.41; Ru 0.00 -1.57 4.41; Ru -1.36 0.78 4.41; Ir 0.00 -4.71 -0.01; Ir -4.08 -2.35 -0.01; Ir 4.08 -2.35 -0.01; Ir 4.08 0.79 -2.22; Ir 2.72 3.14 -2.22; Ir -1.36 -0.78 -4.44; Ir 1.36 -3.92 -2.22; Ir -2.72 3.14 -2.22; Ir 1.36 -0.78 -4.44; Ir 0.00 1.57 -4.44; Ir -1.36 -3.93 -2.22; Ir -4.08 0.79 -2.22; Ir -2.72 -3.14 2.24; Ir -4.08 -0.79 2.24; Ir 2.72 -3.14 2.24; Ir 4.08 -0.79 2.24; Ru 2.71 -1.57 4.41; Ru 0.00 3.13 4.41; Ru -2.72 -1.57 4.41; Ir 5.44 0.00 -0.01; Ir -5.44 0.00 -0.01; Ir 0.00 -3.14 -4.45; Ir -2.72 1.57 -4.45; Ir 2.72 1.57 -4.45; Ru 4.07 0.78 4.41; Ru 2.71 3.14 4.41; Ru 1.36 -3.92 4.41; Ru -2.72 3.14 4.41; Ru -1.36 -3.92 4.41; Ru -4.08 0.78 4.41; Ir -2.71 -3.14 -4.44; Ir -4.07 -0.78 -4.44; Ir 2.71 -3.14 -4.44; Ir -1.36 3.92 -4.44; Ir 4.08 -0.78 -4.44; Ir 1.36 3.92 -4.44; Ir 0.00 0.00 -6.65; Ru 1.36 -0.79 6.52; Ru 0.00 1.57 6.52; Ru -1.36 -0.79 6.52; Ir -1.36 -2.35 -6.66; Ir -2.72 0.00 -6.66; Ir 2.72 0.00 -6.66; Ir 1.36 -2.35 -6.66; Ir 1.36 2.36 -6.66; Ir -1.36 2.36 -6.66; Ir -6.80 -0.78 2.24; Ir 6.80 -0.78 2.24; Ru 2.72 1.57 6.52; Ru 0.00 -3.14 6.52; Ru -2.72 1.57 6.52; Ru 4.08 -0.79 6.52; Ru 1.36 3.92 6.52; Ru -4.08 -0.79 6.52; Ir 0.00 -4.71 -6.65; Ir -4.08 2.35 -6.65; Ir 4.08 2.35 -6.65; Ir -5.44 0.00 -6.66; Ir 5.44 0.00 -6.66; Ru 5.43 1.57 6.52; Ru -5.44 1.57 6.52; Ru 1.36 0.78 8.64; Ru -1.36 0.78 8.64; Ru 0.00 -1.57 8.64; Ir 0.00 -1.57 -8.91; Ir -1.36 0.78 -8.91; Ir 1.36 0.78 -8.91; Ru 2.72 -1.57 8.64; Ru 0.00 3.14 8.64; Ru -2.72 -1.57 8.64; Ir -2.72 -1.57 -8.91; Ir 2.72 -1.57 -8.91; Ir 0.00 3.14 -8.91; Ru 6.80 -0.78 6.52; Ru 4.08 0.78 8.64; Ru 2.72 3.14 8.64; Ru -4.08 0.78 8.64; Ir -1.36 -3.92 -8.91; Ir -4.08 0.78 -8.91; Ir 4.08 0.78 -8.91; Ru 5.44 -1.57 8.64; Ir -5.44 -1.57 -8.91; Ir 5.44 -1.57 -8.91; Ru -1.36 -0.78 10.75; Ru 0.00 1.57 10.75; Ru 1.36 -0.78 10.75; Ru 6.79 0.78 8.64; Ru -6.80 0.78 8.64; Ru -2.72 1.57 10.75; Ru 0.00 -3.14 10.75; Ru 2.72 1.57 10.75; Ir -6.80 0.78 -8.91; Ru -2.72 -3.14 10.75; Ru -4.08 -0.78 10.75; Ru 4.08 -0.78 10.75; Ru 2.72 -3.14 10.75; Ru -6.80 -0.78 10.75; Ru 6.80 -0.78 10.75"}, "run_times": ["relaxations with the learned potential PET-MAD, which propose the guest's sites, 3 runs (108 to 120 atoms): 77 to 125 s each on 16 vCPUs (AMD EPYC, Intel Xeon).", "r²SCAN relaxation, 7 runs (108 to 120 atoms): 135 to 576 s each on 8 vCPUs (AMD EPYC, Intel Xeon).", "r²SCAN single point, with a search for lower electronic states, in the DFT code, 5 runs (108 to 120 atoms): 302 to 1,396 s each on 16 vCPUs (AMD EPYC, Intel Xeon).", "PBEsol stresses of the perfect crystal, for its lattice, in the DFT code (1 atoms): 5 s on 16 vCPUs (AMD EPYC).", "PBEsol single point, with a search for lower electronic states, in the DFT code, 2 runs (108 atoms): 146 to 196 s each on 8 vCPUs (AMD EPYC).", "RPBE stresses of the perfect crystal, for its lattice, in the DFT code (1 atoms): 5 s on 16 vCPUs (AMD EPYC).", "RPBE single point, with a search for lower electronic states, in the DFT code, 2 runs (108 atoms): 175 to 219 s each on 8 vCPUs (AMD EPYC, Intel Xeon).", "PBEsol single point, with a search for lower electronic states, in the DFT code, 2 runs (120 atoms): 293 to 502 s each on 16 vCPUs (AMD EPYC, Intel Xeon).", "RPBE single point, with a search for lower electronic states, in the DFT code, 2 runs (120 atoms): 327 to 575 s each on 16 vCPUs (AMD EPYC, Intel Xeon).", "r²SCAN relaxation (120 atoms): 16 s on one H200.", "r²SCAN relaxation, 5 runs (120 to 121 atoms): 330 to 869 s each on 16 vCPUs (Intel Xeon).", "r²SCAN single point, with a search for lower electronic states, in the DFT code (120 atoms): 90 s on one H200.", "r²SCAN single point, with a search for lower electronic states, in the DFT code, in which at least one calculation stopped for want of memory, 3 runs: 170 to 221 s each on 16 vCPUs (AMD EPYC).", "r²SCAN single point, with a search for lower electronic states, in the DFT code, 3 runs (120 to 121 atoms): 95 to 101 s each on one H100.", "PBEsol single point, with a search for lower electronic states, in the DFT code, 3 runs (120 to 121 atoms): 37 to 49 s each on one H100.", "RPBE single point, with a search for lower electronic states, in the DFT code, 3 runs (120 to 121 atoms): 33 to 37 s each on one H100."]}